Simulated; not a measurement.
{"formula": "C16H13ClINO", "space_group": "P-1", "property": "spin–orbit splittings at the band edges", "method": {"name": "r²SCAN with spin–orbit coupling", "program": "dft", "known_error": "In our tests on 11 semiconductors with no atom heavier than tellurium, r²SCAN's split-off energies were typically 5% under the measured ones (in Carrier and Wei, arXiv:cond-mat/0403409), while its gaps are usually too narrow, and its spin splittings have had only one test against measurement (Sakano et al., arXiv:1205.3005)."}, "notes": ["The bands, and so the gap, were made self-consistent with spin–orbit coupling, with no atom moved.", "The crystal has an inversion, which with time reversal keeps every level twofold, so no band's spins are split.", "Coordinates of k are in the reciprocal axes of the conventional cell.", "The remaining notes are on the crystal's structure and ground state.", "In a crystal of molecules, the gap in r²SCAN+rVV10 was typically 35 to 45% narrower than by G₀W₀ in our tests."], "structure": {"cell": {"a": 8.672, "b": 10.072, "c": 9.941, "alpha": 77.36, "beta": 66, "gamma": 65.69}, "sites": [["C", "2i", -0.0141, 0.3619, 0.446], ["C", "2i", 0.094, 0.829, 0.3104], ["C", "2i", 0.0848, 0.1405, 0.5921], ["C", "2i", 0.122, 0.2342, 0.4675], ["C", "2i", 0.1885, 0.6056, 0.4499], ["C", "2i", 0.1873, 0.5736, 0.9114], ["C", "2i", 0.2319, 0.7013, 0.3294], ["C", "2i", 0.2165, 0.4485, 0.8537], ["C", "2i", 0.2406, 0.5625, 0.0292], ["C", "2i", 0.2621, 0.1637, 0.7621], ["C", "2i", 0.2734, 0.8812, 0.56], ["C", "2i", 0.3011, 0.3098, 0.9113], ["C", "2i", 0.3228, 0.4257, 0.0891], ["C", "2i", 0.3215, 0.0227, 0.7004], ["C", "2i", 0.341, 0.177, 0.8478], ["C", "2i", 0.3539, 0.3001, 0.0303], ["H", "2i", 0.0173, 0.4366, 0.3517], ["H", "2i", 0.1236, 0.6801, 0.8645], ["H", "2i", 0.154, 0.256, 0.7374], ["H", "2i", 0.1494, 0.873, 0.5655], ["H", "2i", 0.178, 0.4576, 0.7605], ["H", "2i", 0.2208, 0.6608, 0.0718], ["H", "2i", 0.2607, 0.2074, 0.3907], ["H", "2i", 0.3697, 0.6747, 0.2516], ["H", "2i", 0.3658, 0.8767, 0.445], ["H", "2i", 0.3672, 0.4157, 0.1796], ["H", "2i", 0.3372, 0.7913, 0.6263], ["H", "2i", 0.4205, 0.1943, 0.0768], ["H", "2i", 0.4465, 0.0796, 0.8709], ["O", "2i", 0.4469, 0.914, 0.7204], ["N", "2i", 0.228, 0.0175, 0.6198], ["I", "2i", 0.1539, 0.9743, 0.1285], ["Cl", "2i", 0.3563, 0.4399, 0.4653]], "relaxed_in": "r²SCAN+rVV10", "starting_structure": "a measured one from the Crystallography Open Database"}, "values": {"r²SCAN_gap_without_the_coupling_eV": 2.96, "r²SCAN_gap_with_the_coupling_eV": 2.95, "valence_top_at": "zone-boundary point k = (0.5, 0.5, 0.5)", "conduction_bottom_at": "near k = (0.08, −0.33, 0.33)", "valence_spin_splitting_meV": 0, "valence_spin_splitting_coefficient_α_eV_Å": 0, "conduction_spin_splitting_meV": 0, "conduction_spin_splitting_coefficient_α_eV_Å": 0}, "ground_state": {"method": "r²SCAN+rVV10", "program": "dft", "energy_above_hull_meV_per_atom": 250, "magnetic_order": "none"}, "notes_on_the_results": {"notes": ["Without the coupling, neither edge is a threefold level that lies clear of the other bands, so no split-off energy is given.", "The remaining notes are on the crystal's structure and ground state.", "Its volume ends 9% smaller than in the measured structure from which it began. The calculation leaves out thermal and zero-point expansion."]}, "run_times": {"this_property": ["r²SCAN single point, 2 runs (66 atoms): 22 s (3×3×3 k-mesh) and 25 s (80 k-points) on 16 vCPUs.", "r²SCAN single point with band energies, 4 runs (66 atoms, 3×3×3 k-mesh): from 15 s (bands at 15 k-points) to 1.8 min (bands at 69 k-points) on 16 vCPUs, summing to 3.0 min.", "r²SCAN+SOC single point with band energies (66 atoms, 3×3×3 k-mesh, with a search for the band edges over many further k-points): 46 s on 16 vCPUs (AMD EPYC).", "Together these used 72 vCPU-minutes."]}}